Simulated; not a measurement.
{"property": "binding of a point defect to a dislocation", "host": "GaP", "host_structure": "zinc-blende", "dislocation": "perfect 60° dislocation", "burgers_vector": "1/2⟨110⟩, 3.86 Å long", "line": "⟨110⟩", "glide_plane": "{111}", "core": "P core", "form": "glide set, with a 5/7 ring and a single period (rings as seen along the line)", "defect": "Cu in place of Ga", "series": ["Substitutes for Ga, and its vacancy, at the perfect 60° dislocation (P core) in GaP, by defect", "Cu in place of Ga at the dislocations of GaP, by dislocation"], "definition": "The defect's energy in the perfect crystal less that at its best place found at the core, each over the same cell without it, so that a positive value means attraction. The defect is defined by the atoms added and removed, and may take any shape. The main value has the Fermi level at the middle of each method's own gap, and on each side the charge that HSE06 makes stable there, among those found. The cores' own bands keep their filling.", "cell": "A periodic cell of 576 atoms, 15.4 Å long along the line, has two straight dislocations of opposite sign. Each lies 19 Å from the nearest other, and the cell was strained to cancel its mean stress, except along the line. They were begun undissociated, and the cell is too small for widely split partials. The two cores are chemically unlike, and can carry opposite charges, which shifts each one's electrostatic potential. One dislocation takes the defect.", "method": "Plane-wave PAW DFT in our DFT code, at 0 K, with no vibrations or spin–orbit coupling. Every run has a cutoff of 330 eV (the middle of its fade, and below the program's default for many elements) and Gaussian smearing of 0.01 eV. r²SCAN relaxed the structures, at its own lattice. The values in HSE06 and a dielectric-dependent r²SCAN hybrid (10.7% exact exchange, which is 1/ε∞ in r²SCAN) are single points on those. Each supercell's energy follows our DFT code's search for lower electronic states, magnetic ones included. The reference is a perfect supercell of 576 atoms with the same length along the line. Forces are under 0.02 eV/Å, at the k-point (¼, ¼, ¼). Charged cells have Kumagai and Oba's correction, with r²SCAN's static permittivity (a mean of 11.4), and the two cells are aligned by the potential at the atoms farthest from the cores. A charge counts only where our own test finds its carriers bound to the defect, and not spread through the cell or along a core. A carrier that only a hybrid's own relaxation would trap is missed.", "search": "At the core the learned potential PET-MAD made 57 relaxations, from unlike sites and from random leaps. At each charge of the main search another learned potential relaxed 37 starts. DFT relaxed 36 structures: the lowest of those and some sites picked for their strain or bonding, and at other charges its own lowest and some with a bond opened. The perfect crystal was searched likewise, with 9 in DFT.", "known_errors": "This kind of calculation missed its small check against measurements. In Si, r²SCAN binds neutral O 44% and neutral B 90% more strongly than measured, and neutral Au 53% more weakly, though measurements average over sites. A weaker check of sites, mostly against images of nitride alloys, passed with 9 of 10: in eight cases in GaN, AlN and diamond (four from one experiment) r²SCAN puts the solute on the observed side of the core, as its size alone would, and in GaN it picks the dislocation that gathers more Al, but not the one that gathers more Mg. Binding energies in other hosts, and the charge levels, are unchecked. In 15 repeats, a cell with 1.8 times the atoms changed r²SCAN's binding by 0.025 eV (3%) on average, and by up to 0.08 eV (20%) for a charged dopant in GaAs. In 5, a longer line changed it by 0.016 eV (1%) on average. In 29 random cases, two searches from different seeds, one twice as wide and neither with exchanges of atoms, gave main values within 0.05 eV in 25. For a vacancy and an interstitial in SiC they differed by 0.6 and 0.7 eV (19 and 66%). In 6 cases the energy at some charge differed by over 0.1 eV, so the other charges and the levels are less sure. On 67 bindings in 14 semiconductors, r²SCAN in VASP differed by 0.024 eV (2%) on average, and at most by 0.18 eV (43%), for Cu in InP. That leaves out five in which VASP ended in another spin state, and those in which it gave no value. In 58 tests of r²SCAN, PBEsol and RPBE on small cells, these settings gave forces within 0.5% of those at 600 eV with the default cores.", "charge": {"at_the_core": 0, "in_the_perfect_crystal": -2}, "binding_energy_eV": {"r²SCAN": 0.64, "HSE06": 0.98, "dielectric-dependent r²SCAN hybrid": 0.81}, "by_charge": {"+3": {"r²SCAN at the core": "not calculated", "r²SCAN in the perfect crystal": "leaves holes in a band"}, "+2": {"r²SCAN at the core": "3 P at 2.22–2.23 Å, 0.0 μB", "r²SCAN in the perfect crystal": "4 P at 2.27–2.29 Å, 0.0 μB, and metastable, as freeing carriers to a band gains 0.11 eV"}, "+1": {"r²SCAN at the core": "3 P at 2.21–2.24 Å, 1.0 μB", "r²SCAN in the perfect crystal": "4 P at 2.27–2.29 Å, 1.0 μB", "binding_eV": {"r²SCAN": 1.98}}, "0": {"r²SCAN at the core": "3 P at 2.19–2.23 Å, 0.0 μB", "r²SCAN in the perfect crystal": "4 P at 2.28 Å, 0.0 μB", "binding_eV": {"r²SCAN": 1.67, "HSE06": 2.19}}, "−1": {"r²SCAN at the core": "5 P at 2.27–2.82 Å, 1.0 μB", "r²SCAN in the perfect crystal": "4 P at 2.28 Å, 1.0 μB", "binding_eV": {"r²SCAN": 0.58}}, "−2": {"r²SCAN at the core": "4 P at 2.30–2.44 Å, 0.0 μB", "r²SCAN in the perfect crystal": "4 P at 2.26–2.27 Å, 0.0 μB"}}, "charge_levels": {"about": "Transitions between the charges that count, in eV above the perfect crystal's valence edge, so with no shallow, hydrogen-like ones. HSE06 has only the charges that r²SCAN makes stable, or nearly so, in or near its gap, at the core or in the crystal. The core's are given only within the window in which the clean core stays neutral, as judged by the clean array's bands and by opening or forming a bond to trap two carriers, with like trials of one. Here it's narrowed by a deeper trap, which separate runs found by relaxing a guest's charged form without the guest.", "r²SCAN": {"crystal's_gap": 1.85, "in_the_perfect_crystal": {"+1/0": 0.02, "0/−1": 0.19, "−1/−2": 0.63}, "window": [0.46, 1.11], "at_the_core": {"+2/0": 0.6}, "binding_eV_with_the_Fermi_level_at_the_window's_ends": [1.69, 0.27]}, "HSE06": {"crystal's_gap": 2.23, "in_the_perfect_crystal": {"0/−1": 0.22, "−1/−2": 0.8}, "window": [0.76, 1.51], "at_the_core": {"+2/0": 0.93, "0/−2": 1.45}, "binding_eV_with_the_Fermi_level_at_the_window's_ends": [1.98, 0.3]}}, "by_place": {"about": "r²SCAN's binding at each unlike place that it relaxed, with the charge 0 there and in the perfect crystal.", "columns": ["x from the core's middle (Å)", "y", "the clean site's volume (% over the crystal's)", "nearest atoms", "binding (eV)"], "rows": [[-0.8, 1.0, -1.5, "3 P at 2.19–2.23 Å", 1.67], [2.8, 0.7, 1.0, "4 P at 2.27–2.35 Å", 1.58], [1.0, 3.8, 10.9, "4 P at 2.30–2.46 Å", 1.3], [-1.6, 0.5, -1.5, "5 P at 2.26–2.53 Å", 1.19], [4.5, -2.4, -2.2, "4 P at 2.24–2.33 Å", 0.81], [1.4, -2.6, -6.5, "4 P at 2.20–2.26 Å", 0.78], [-1.7, -2.5, -5.2, "4 P at 2.22–2.29 Å", 0.75], [-7.9, 10.3, 0.2, "4 P at 2.28 Å", 0.16, "between the dislocations"]]}, "structures_in_r²SCAN": {"about": "Of the main states. Atoms are given in Å from the guest, with z along the line, and at the core y normal to {111}. The crystal's nearest neighbours are 2.36 Å apart. A Löwdin charge depends on its basis, and suits only a comparison of the two places.", "clean_core": {"period_ang": 3.86, "in_7.71_ang_of_line": {"rings_of_3_4_5_or_7_atoms": {"5": 2, "7": 6}, "atoms_without_their_four_usual_neighbours": {"P bonded to 2 Ga and 1 P": 2, "P bonded to 3 Ga and 1 P": 2}}, "shortest_and_longest_bonds_ang": {"Ga–P": [2.29, 2.52], "P–P": [2.21, 2.21]}, "least_and_greatest_bond_angle_deg": [85, 137]}, "at_the_core": {"ang_from_the_core's_middle": 1.2, "side": "away from the extra half-plane (stretched)", "clean_site's_Voronoi_volume_percent_over_the_crystal's": -1.5, "clean_site's_neighbours": {"P": 4}, "electron's_potential_energy_at_the_clean_site_over_the_far_atoms'_eV": 0.05, "nearest_atoms": "3 P at 2.19–2.23 Å", "ang_off_its_site": 1.26, "host_atoms_that_moved_over_0.3_bonds": 1, "Lowdin_charge_e": 0.71, "moment_added_to_the_cell_muB": 0.0, "atoms": ["Cu 0.00 0.00 0.00", "P -0.22 -1.19 1.83", "P -0.47 2.15 -0.10", "P 1.48 -1.19 -1.17", "P 0.29 -1.45 -2.95", "Ga 1.81 2.90 0.07", "P -3.37 -1.07 -0.28", "P 1.61 -1.28 3.03", "Ga -1.67 2.91 1.78", "Ga -0.97 -3.40 1.43", "Ga -1.21 -0.25 3.68", "Ga 3.57 -0.22 -1.56", "Ga -1.70 2.92 -1.97", "Ga 2.06 -3.47 -0.82", "P 3.09 2.12 -1.79", "Ga 3.51 -0.30 2.23", "P 3.07 2.08 2.03"]}, "in_the_perfect_crystal": {"nearest_atoms": "4 P at 2.26–2.27 Å", "ang_off_its_site": 0.0, "host_atoms_that_moved_over_0.3_bonds": 0, "Lowdin_charge_e": 0.78, "moment_added_to_the_cell_muB": 0.0, "charge_correction_eV": 0.27, "atoms": ["Cu 0.00 0.00 0.00", "P 1.07 -0.76 -1.85", "P -2.14 -0.76 0.00", "P 0.00 2.27 0.00", "P 1.07 -0.76 1.85", "Ga -3.31 -0.03 -1.87", "Ga -1.07 3.13 -1.87", "Ga 2.16 3.13 0.00", "Ga -2.23 -3.07 0.00", "Ga -3.31 -0.03 1.87", "Ga -1.07 3.13 1.87", "Ga 0.04 -0.03 -3.80", "Ga 1.12 -3.07 -1.93", "Ga 3.27 -0.03 -1.93", "Ga 1.12 -3.07 1.94", "Ga 3.27 -0.03 1.94", "Ga 0.04 -0.03 3.80"]}}, "run_times": ["r²SCAN relaxation of the host alone in the dipole's cell, with a search for lower electronic states, in our DFT code (576 atoms): 45 s on one H100.", "a search of a defect's sites and shapes, with the learned potential PET-MAD, 2 runs (576 atoms): 205 to 372 s each on 16 vCPUs (AMD EPYC, AMD EPYC 9755).", "r²SCAN relaxation of the defect in the dipole's cell, with a search for lower electronic states, in our DFT code, 36 runs (576 atoms): 66 to 233 s each on one H100.", "relaxations with a learned potential, and not DFT, 11 runs (576 atoms): 2 to 20 s each on one shared H100.", "r²SCAN relaxation of the host after the guest has left, in the dipole's cell, with a search for lower electronic states, in our DFT code, 9 runs (576 atoms): 47 to 80 s each on one H100.", "HSE06 single point of the defect in the dipole's cell, with a search for lower electronic states, in our DFT code, 3 runs (576 atoms): 112 to 117 s each on one H100.", "HSE06 single point of the host alone in the dipole's cell, with a search for lower electronic states, in our DFT code (576 atoms): 85 s on one H100.", "r²SCAN relaxation of carriers that the clean core traps, in the dipole's cell, with a search for lower electronic states, in our DFT code, 8 runs (576 atoms): 46 to 149 s each on one H100.", "HSE06 single point of carriers that the clean core traps, in the dipole's cell, with a search for lower electronic states, in our DFT code, 2 runs (576 atoms): 87 to 97 s each on one H100.", "dielectric-dependent r²SCAN hybrid single point of the defect in the dipole's cell, with a search for lower electronic states, in our DFT code (576 atoms): 137 s on one H100.", "dielectric-dependent r²SCAN hybrid single point of the host alone in the dipole's cell, with a search for lower electronic states, in our DFT code (576 atoms): 116 s on one H100.", "r²SCAN relaxation of the host alone in the perfect supercell, with a search for lower electronic states, in our DFT code (576 atoms): 35 s on one H200.", "r²SCAN relaxation of the defect in the perfect supercell, with a search for lower electronic states, in our DFT code, 9 runs (576 atoms): 60 to 188 s each on one H100.", "HSE06 single point of the defect in the perfect supercell, with a search for lower electronic states, in our DFT code, 5 runs (576 atoms): 116 to 521 s each on one H100.", "HSE06 single point of the host alone in the perfect supercell, with a search for lower electronic states, in our DFT code (576 atoms): 79 s on one H200.", "dielectric-dependent r²SCAN hybrid single point of the defect in the perfect supercell, with a search for lower electronic states, in our DFT code (576 atoms): 136 s on one H100.", "dielectric-dependent r²SCAN hybrid single point of the host alone in the perfect supercell, with a search for lower electronic states, in our DFT code (576 atoms): 112 s on one H200."]}